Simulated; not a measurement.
{"formula": "Nb2Cr3Ir", "space_group": "P6_3/mmc", "property": "magnetocrystalline anisotropy and orbital moments", "method": {"name": "r²SCAN with spin–orbit coupling, in the projected form, by second variation, summed by tetrahedra, without the spins' canting", "program": "dft", "known_error": "On 20 ferromagnetic metals in our tests, given their measured structures and orders, it had the measured easy direction for 16 and the anisotropy constant within a factor of two for 10, but another order can reverse its sign. r²SCAN has no unique form for spins that can tilt. On 60 random magnets with small cells, in the DFT code but with smearing, older PAW data and coarser k-meshes, the spin–orbit part in its multicollinear form, which we trust less, differed from the projected form's by a median of 21%, and had the other sign for 6."}, "notes": ["With so heavy an element, second variation can be a third off a self-consistent result.", "The anisotropy is for 0 K, and includes the dipolar energy. We haven't tested the orbital moments against measurements.", "The remaining notes are on the crystal's structure and ground state.", "r²SCAN puts the magnetic metals Cr, Fe and Co too low in energy beside many of their compounds, so one that has been made can seem unstable, most of all where that element is among its competing phases.", "A non-collinear magnetic order, of which none was calculated, may be lower.", "r²SCAN can give a metal moments that are too large, or that the real one lacks, and can choose the wrong order."], "caution": "The crystal's structure or ground state is in some doubt; see the notes after the results.", "values": {"anisotropy_constant_MJ_per_m3": 2.13, "anisotropy_energy_meV_per_magnetic_atom": 0.39, "easy_axis": "c", "hard_axis": "a", "direction_is_clear_of_the_k_point_error": true, "orbital_moments_μB": {"spins along c": {"Nb": 0.0, "Cr": -0.013}, "spins along [120]": {"Nb": 0.003, "Cr": 0.001}}}, "structure": {"cell": {"a": 4.94, "c": 8.312}, "sites": [["Nb", "4f", "1/3", "2/3", 0.0675], ["Cr", "6h", 0.8253, 0.6506, 0.25], ["Ir", "2a", 0, 0, 0]], "relaxed_in": "r²SCAN", "starting_structure": "a calculated one from the Alexandria database"}, "ground_state": {"method": "r²SCAN", "program": "dft", "energy_above_hull_meV_per_atom": 155, "magnetic_order": "antiferromagnetic"}, "notes_on_the_results": {"notes": ["In the calculated order, spins are opposed in 2/3 of the Cr–Cr pairs at 2.35 Å and in 2/3 at 2.59 Å. The real crystal's pattern can be another.", "Spin–orbit coupling is added to the collinear state by second variation. In r²SCAN the spin moments within atomic spheres are Nb ±0.03; Cr ±1.70 and ±1.67 μB.", "The easiest direction is c. Spins along [120] cost 0.389 meV per magnetic atom more, and along a, the hardest, 1.981. The barrier between the first two is K = 2.13 MJ/m³, to within about 0.10 from the k-points and how they are summed. The order has less symmetry than the crystal, and these directions are for one of its domains.", "In meV per magnetic atom, the energy along [120] less that along c is made of +0.324 from spin–orbit coupling in second variation with smearing, +0.035 from removing the smearing and +0.029 from the dipolar fields between the atoms (without a sample's shape). Half the change in each element's spin–orbit energy is Nb +0.046, Cr +0.007, Ir +0.213. That splits what two elements cause together equally between them, and would add up to the first part if second order were exact.", "Orbital moments are means over a site's atoms, projected on orthogonalised (Löwdin) atomic orbitals, in second variation, and positive where parallel to the atom's spin.", "The dipolar part is summed over the spin density of the run without spin–orbit coupling. It leaves out each atom's field on itself, taking an atom to be all the points that lie nearest to it. With touching spheres as the atoms, it would be +0.031 meV per magnetic atom, in place of +0.029.", "In its projected form, r²SCAN sees the spin density only along the direction that is being tested, so a tilt of the spins away from that direction has no exchange field. Symmetry lets the spins cant when they lie along some of these directions. The projected form leaves out the energy of that canting, which can exceed the whole anisotropy, and reverse its sign.", "The finest k-mesh has 6,912 points. The directions' energies are summed on it by tetrahedra, which have no smearing but converge more slowly with the k-mesh. The density, the spin and orbital moments and the elements' shares have a Gaussian smearing of 0.1 eV. The PAW data and the cutoff, of 627 eV, are the defaults of the DFT code.", "The remaining notes are on the crystal's structure and ground state.", "In its magnetic order, a distortion strains the crystal by up to 2.2% and shifts atoms by up to 0.05 Å, which is averaged out in the structure that is given."]}, "run_times": {"this_property": ["r²SCAN single point (12 atoms, 256 k-points, spin-polarised): 52 s on 8 vCPUs (Intel Xeon).", "NumPy and SciPy, dipolar sum over the spin density: 8 s on 8 vCPUs (Intel Xeon).", "r²SCAN single point with force-theorem magnetic anisotropy, continued from the converged state, 2 runs (12 atoms, 256 k-points, spin-polarised): 7.3 min (2,048-point k-mesh for the non-self-consistent bands) and 17 min (6,912-point k-mesh for the non-self-consistent bands) on 8 vCPUs (Intel Xeon).", "Together these used 3.3 vCPU-hours."]}}